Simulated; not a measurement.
{"formula": "Zr3Ti2Al3", "space_group": "P6_3/mcm", "property": "magnetic ground state among collinear orders", "method": {"name": "r²SCAN", "program": "dft", "known_error": "On metals with no moment on V to Ni or in an f shell in our tests, it told rightly whether a magnet has a net moment or is an antiferromagnet in 4 of 7, gave moments to 7 of 18 that have no magnetic order, and made weak magnets' moments several times too large. Its competing phases and elements may have used any of our builds. Put on one zero, their energies agreed within 0.13 meV per atom in nine of ten, but about one magnetic run in fifty ended in another state."}, "notes": ["The moments are spins alone, and a site's is that within a sphere whose radius is about 0.4 of its atom's shortest bond.", "r²SCAN can give a metal moments that are too large, or that the real one lacks, and can choose the wrong order."], "caution": "Some of these results are doubtful; see the notes after them.", "structure": {"cell": {"a": 8.091, "c": 5.424}, "sites": [["Zr", "6g", 0.2395, 0, 0.25], ["Ti", "4d", "1/3", "2/3", 0], ["Al", "6g", 0.595, 0, 0.25]], "relaxed_in": "r²SCAN", "starting_structure": "a calculated one, made by putting other elements into a structure from the Materials Project or the Crystallography Open Database and relaxing it with the learned potential PET-OMat"}, "values": {"magnetic_order": "antiferromagnetic", "kind_of_order_is_decided_in_this_method": true, "net_moment_μB_per_formula_unit": 0.0, "site_moments_μB": {"Zr": [0.03, -0.03], "Ti": [0.59, -0.59]}, "list_of_orders": [{"order": "the ground state's order (spins opposed in none of the Ti–Ti pairs at 2.71 Å and 2/3 at 4.67 Å)", "energy_meV_per_magnetic_atom": -6.1}, {"order": "spins opposed in none of the Ti–Ti pairs at 2.71 Å and all at 4.67 Å", "energy_meV_per_magnetic_atom": -5.2}, {"order": "spins opposed in none of the Ti–Ti pairs at 2.71 Å and 1/3 at 4.67 Å", "energy_meV_per_magnetic_atom": -2.5}, {"order": "parallel spins", "energy_meV_per_magnetic_atom": 0}]}, "ground_state": {"method": "r²SCAN", "program": "dft", "energy_above_hull_meV_per_atom": 30}, "notes_on_the_results": {"notes": ["By their coarse meshes of k-points, the list's energies can be several meV off.", "Spins are parallel out to 2.71 Å, and opposed in 2/3 of the Ti–Ti pairs at 4.67 Å and in 2/3 at 5.40 Å. The spins form alternating (110) layers, 4.0 Å apart.", "This is the lowest state found from 14 collinear starts. The list's distances and energies, per Ti, are from rougher runs with fewer k-points, on the structure relaxed from parallel spins. With the full k-points, and relaxed only where that promised a gain, this state lies 4.7 meV per Ti below parallel spins. Relaxing this order promised next to no gain, so its structure is the one to which the parallel start relaxed. The list leaves out further states, from +21 up."]}}